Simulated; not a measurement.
{"formula": "Cu2CdGeTe2S2", "space_group": "C2", "property": "lattice thermal conductivity", "of": {"temperature_K": 300}, "method": {"name": "the phonons' Boltzmann equation with three-phonon, four-phonon and isotope scattering, and wave-like tunnelling between branches, on forces from r²SCAN", "program": "The DFT code, phono3py 4.13 and FourPhonon 1.3, with our own scripts for the force constants", "known_error": "In our test of r²SCAN near 300 K on 44 crystals that are bonded in three dimensions, it lay typically 13% above single crystals' measured values and 50% above polycrystals', and one in ten was off by a factor of 2."}, "notes": ["Te and S are ordered here on sites with like surroundings, over which a real sample may mix them at random. The conductivity is the ordered model's. Scattering by disorder is left out, so the disordered alloy's may be several times lower, above all where it mixes unlike masses.", "The conductivity is a mean over directions, for the perfect lattice as it is at 0 K, whether or not that survives to this temperature.", "The force constants were fitted to the forces in 178 randomly displaced supercells, with Born charges found by perturbation theory with r²SCAN.", "The strongest bonds set the cubic forces' share, which says little of a loosely held atom.", "The carriers' medians are weighted by the heat that each mode carries, and that of the free path needn't be the product of the other two. These medians follow whichever modes still carry the heat, so more scattering can raise them.", "Branches are counted from the lowest at each wavevector.", "The phonons' mesh has 1,430 wavevectors, and a listed mode's share of the heat is that of all its equivalent wavevectors together. The modes nearest Γ also stand for the longer waves that the mesh misses, so their shares, and those of the lowest frequencies, depend on the mesh.", "Tunnelling between branches is in the conductivity, and is left out of the shares of the heat and of the medians.", "The grains' walls are taken to scatter every phonon. The values by axis within one grain have the bulk crystal's tunnelling.", "Wavevectors q are in the reciprocal axes of the conventional cell.", "The values leave out spin–orbit coupling.", "The remaining notes are on the crystal's structure and ground state.", "r²SCAN puts Cu's and Ag's filled d levels too high, so such a compound's gap is typically 0.6 to 1.1 eV too narrow, and can close."], "values": {"conductivity_W_per_m_K": 3.7, "conductivity_by_axis_W_per_m_K": {"a": 3.7, "b": 3.8, "c": 3.8}, "principal_conductivities_W_per_m_K": [3.4, 3.8, 3.9], "isotopically_pure_conductivity_W_per_m_K": 3.7, "conductivity_in_100_nm_grains_W_per_m_K": 1.8, "conductivity_by_axis_within_one_100_nm_grain_W_per_m_K": {"a": 1.7, "b": 1.9, "c": 1.9}, "frequency_below_which_heat_is_carried_in_100_nm_grains_cm-1": {"50%": 39, "90%": 81}, "percent_of_heat_by_the_lowest_three_branches_in_100_nm_grains": 77, "lattice_thermal_diffusivity_mm2_per_s": 2.3, "isochoric_heat_capacity_MJ_per_m3_K": 1.63, "heat_carriers": {"median_free_path_nm": 120, "median_speed_km_per_s": 2.1, "median_lifetime_ps": 48, "percent_of_heat_capacity_that_carries_half_the_heat": 0.36}, "frequency_below_which_heat_is_carried_cm-1": {"50%": 28, "90%": 57}, "percent_of_heat_by_frequency_cm-1": {"0 to 20": 30, "20 to 30": 24, "30 to 40": 19, "40 to 50": 14, "50 to 60": 5, "60 to 70": 2, "70 to 80": 2, "over 80": 5}, "percent_of_heat_by_branch": {"1": 34, "2": 29, "3": 26, "4": 2, "5": 2, "6": 1, "7 to 24": 6}, "modes_that_carry_the_most_heat": [{"branch": 3, "at": "q = (0, 1/13, 0)", "equivalent_wavevectors": 2, "frequency_cm-1": 17, "speed_km_per_s": 3.9, "lifetime_ps": 220, "percent_of_heat": 4.2}, {"branch": 3, "at": "q = (1/5, 0, 0)", "equivalent_wavevectors": 2, "frequency_cm-1": 22, "speed_km_per_s": 3.7, "lifetime_ps": 140, "percent_of_heat": 3.1}, {"branch": 3, "at": "q = (1/5, 0, −1/11)", "equivalent_wavevectors": 2, "frequency_cm-1": 26, "speed_km_per_s": 4.0, "lifetime_ps": 100, "percent_of_heat": 2.8}, {"branch": 1, "at": "q = (0, 0, 1/11)", "equivalent_wavevectors": 2, "frequency_cm-1": 11, "speed_km_per_s": 2.4, "lifetime_ps": 270, "percent_of_heat": 2.6}, {"branch": 3, "at": "q = (1/5, 1/13, 0)", "equivalent_wavevectors": 4, "frequency_cm-1": 30, "speed_km_per_s": 3.9, "lifetime_ps": 63, "percent_of_heat": 2.5}, {"branch": 3, "at": "q = (1/5, 1/13, −1/11)", "equivalent_wavevectors": 4, "frequency_cm-1": 33, "speed_km_per_s": 4.1, "lifetime_ps": 45, "percent_of_heat": 2.0}, {"branch": 2, "at": "q = (0, 1/13, 1/11)", "equivalent_wavevectors": 4, "frequency_cm-1": 16, "speed_km_per_s": 2.5, "lifetime_ps": 110, "percent_of_heat": 1.9}, {"branch": 1, "at": "q = (1/5, 1/13, 0)", "equivalent_wavevectors": 4, "frequency_cm-1": 12, "speed_km_per_s": 1.8, "lifetime_ps": 210, "percent_of_heat": 1.8}], "heat_capacity_weighted_anharmonic_linewidth_percent_of_frequency": 2.4, "cubic_forces_at_classical_thermal_displacements_percent_of_harmonic": 22, "four_phonon_percent_of_heat_carrying_phonons_scattering": 14, "tunnelling_percent_of_conductivity": 2}, "structure": {"cell": {"a": 12.505, "b": 5.831, "c": 5.839, "beta": 116.08}, "sites": [["Cu", "4c", 0.2502, 0, 0.3031], ["Cd", "2a", 0, 0.479, 0], ["Ge", "2b", 0, 0.0397, 0.5], ["Te", "4c", 0.142, 0.7794, 0.8721], ["S", "4c", 0.1306, 0.2427, 0.3984]], "relaxed_in": "r²SCAN", "starting_structure": "a calculated one from the Open Quantum Materials Database"}, "ground_state": {"method": "r²SCAN", "program": "dft", "energy_above_hull_meV_per_atom": 41, "magnetic_order": "none"}, "notes_on_the_results": {"notes": ["The direction of the lowest principal value lies 26° from the normal to b and c.", "The conductivity would be 17% higher without four-phonon scattering, and 1% lower in the relaxation-time approximation.", "Our own correction for the longest sound waves, which phono3py's mesh samples poorly, gives 16% of the conductivity.", "Tunnelling isn't calculated again for the mean values without four-phonon scattering, with one isotope of each element and in grains, but is held at 0.08 W/(m K).", "By the fitted force constants, the lowest optical mode at Γ is 53 cm⁻¹, with 34% of its kinetic energy on Cd, 32% on Te and 27% on Cu; and the lowest mode of the waves that double the cell, at q = (1/2, 1/2, 1/2), is 42 cm⁻¹, with 40% of its kinetic energy on Cd and 40% on Te.", "A separate calculation of its harmonic spectrum, by frozen waves, found no imaginary mode at its own wavevectors."]}, "run_times": {"this_property": ["Drawing of randomly displaced supercells: 1 s on 4 vCPUs (AMD EPYC).", "r²SCAN single point, 182 runs: from 15 s (24 atoms, 32 k-points) to 66 s (40 atoms, 60 k-points) on 16 vCPUs (AMD EPYC), summing to 93 min.", "r²SCAN DFPT permittivity and Born charges with their ground state (8 atoms, 200 k-points, further k-points of its own for the field's response): 2.2 min on 16 vCPUs (AMD EPYC).", "phono3py and FourPhonon, phonon Boltzmann transport with three-phonon scattering and randomly sampled four-phonon processes, after a fit of force constants to given forces (8 atoms, 1,430 three-phonon q-points): 6.5 min on 16 vCPUs (AMD EPYC).", "Together these used 27 vCPU-hours."]}}